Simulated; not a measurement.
{"formula": "Ti2IrN", "space_group": "R-3m", "property": "electric field gradients and quadrupole couplings", "method": {"name": "r²SCAN", "program": "dft", "known_error": "These runs use's own PAW data, which differ from the ground state's."}, "notes": ["The gradients are for atoms at rest. Vzz is the tensor's principal value of largest size. A coupling is the size of eQVzz/h, for the isotope's tabulated quadrupole moment Q (Stone, IAEA, INDC(NDS)-0833, 2021).", "Spin–orbit coupling is left out, which can move the gradients at and beside Ir. In our tests it moved some heavy elements' by next to nothing, and Bi's in Bi₂Se₃ by over half."], "caution": "Some of these results are doubtful; see the notes after them.", "structure": {"cell": {"a": 2.923, "c": 19.997}, "sites": [["Ti", "6c", 0, 0, 0.2265], ["Ir", "3a", 0, 0, 0], ["N", "3b", 0, 0, 0.5]], "relaxed_in": "r²SCAN", "starting_structure": "a calculated one from the Alexandria database"}, "values": {"sites": {"Ti": {"Vzz_1e21_V_per_m2": -0.87, "asymmetry": 0.0, "isotope": "49Ti", "quadrupole_coupling_size_MHz": 5.17, "highest_NQR_line_MHz": 1.11}, "Ir": {"Vzz_1e21_V_per_m2": -16.8, "asymmetry": 0.0, "Vzz_axis": "along c", "isotope": "191Ir", "quadrupole_coupling_size_MHz": 331, "highest_NQR_line_MHz": 166}, "N": {"Vzz_1e21_V_per_m2": 0.13, "asymmetry": 0.0, "isotope": "14N", "quadrupole_coupling_size_MHz": 0.065, "highest_NQR_line_MHz": 0.049}}}, "ground_state": {"method": "r²SCAN", "program": "dft", "energy_above_hull_meV_per_atom": 111, "magnetic_order": "none"}, "notes_on_the_results": {"notes": ["By Löwdin's projections in the DFT code, Ir's d orbitals hold 7.97 electrons, and dxy + dx²−y² − (dxz + dyz)/2 − dz² is −0.09, with z along the axis of Vzz. These counts move charge from anions to cations, so they compare only between sites with like neighbours, and to about 0.03 electron. A positive imbalance makes Vzz more positive, but uneven p orbitals, which aren't counted, often outweigh it.", "The gradient at Ir is less sure than the known error says.", "At Ti and N, a coarser mesh of k-points may change the gradient by up to a quarter, or by 0.04 × 10²¹ V/m² where it is small."]}, "run_times": {"this_property": ["r²SCAN single point with electric field gradients (4 atoms, 25,600 k-points): 2.4 min on 4 vCPUs (Intel Xeon).", "r²SCAN single point with electric field gradients on a coarser k-mesh as a check (4 atoms, 10,584 k-points): 29 s on 4 vCPUs (Intel Xeon).", "r²SCAN single point (4 atoms, 5,488 k-points): 32 s on 4 vCPUs (Intel Xeon).", "Together these used 13 vCPU-minutes."]}}